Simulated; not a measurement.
{"formula": "SrLaCuSe3", "space_group": "Pnma", "property": "orbital make-up of the electronic states", "method": {"name": "r²SCAN+rVV10, with Löwdin's projections of the states", "program": "our DFT code", "known_error": "In our tests on 61 crystals, our DFT code and VASP agreed within 0.05 eV on a centre and 1 point on a share nine times in ten, but another choice of orbitals often changes a share by 10 to 60% of itself, and typically moves a centre by 0.1 eV, or by 0.3 for an early metal's d and 0.7 for a metal's p."}, "notes": ["Our DFT code projects the states on free atoms' orbitals, made orthogonal by Löwdin's method, and our own script averages over energy, so counts and shares are approximate.", "A shell's centre is the mean energy of the middle 80% of its filled states, over all its element's atoms, and its marks are the means around their 10% and 90% points. Its count includes its share of the bonds, so a formally empty shell has one too.", "Energies are from the valence-band top, and states are counted down to −12 eV, or −17 for La 5d and Se 4p. A shell may have gaps between its marks, so its centre is a mean and needn't be a level. Weight in a distant band can pull a mark far out, and the centre too.", "The shares of the highest filled and the lowest empty state are means over any states that are degenerate with them. Those within 0.3 eV can differ, since a flatter band nearby can outweigh that state.", "The rest of the states lies in shells that aren't named, such as most elements' outer s, or in no orbital, as between the atoms. Most metals' empty p shells aren't projected on, so their neighbours' counts and shares take in part of that weight.", "The empty d shell of Sr is projected on for the shares, and not for the counts.", "The d shells of Sr and La are wide enough to take in part of the neighbours' states, so their weight in the filled states can be too high.", "The f shell of La is empty in the free atom, so its count is mixed in from other states, and its weight in the filled states depends much on the projection.", "r²SCAN puts the empty f levels of La too low, so their share of the lowest empty states can be too high.", "These states are calculated without spin–orbit coupling, which would split Se 4p.", "The remaining notes are on the crystal's structure and ground state.", "r²SCAN+rVV10 puts Cu's and Ag's filled d levels too high, so such a compound's gap is typically 0.6 to 1.1 eV too narrow, and can close."], "values": {"filled_shells": {"La 5d": {"electrons_per_atom": 1.8, "centre_eV": null, "lower_mark_eV": null, "upper_mark_eV": -1.1}, "La 4f": {"electrons_per_atom": 0.2, "centre_eV": -1.73, "lower_mark_eV": -3.5, "upper_mark_eV": -0.4}, "Cu 3d": {"electrons_per_atom": 9.7, "centre_eV": -1.87, "lower_mark_eV": -3.4, "upper_mark_eV": -0.6}, "Se 4p": {"electrons_per_atom": 4.9, "centre_eV": -2.74, "lower_mark_eV": -4.3, "upper_mark_eV": -0.7}}, "shares_within_0.3_eV_of_the_valence_band_top_percent": {"Se 4p": 55, "Cu 3d": 35, "La 5d": 3, "Sr 4d": 2, "La 4f": 2, "the rest": 3}, "shares_within_0.3_eV_of_the_conduction_band_bottom_percent": {"La 5d": 66, "Sr 4d": 11, "Se 4p": 8, "La 4f": 5, "Cu 3d": 3, "the rest": 7}, "shares_of_the_highest_filled_state_percent": {"Se 4p": 62, "Cu 3d": 30, "La 5d": 4, "La 4f": 1, "Sr 4d": 1, "the rest": 2}, "shares_of_the_lowest_empty_state_percent": {"La 5d": 66, "Sr 4d": 11, "Se 4p": 8, "Cu 3d": 5, "La 4f": 3, "the rest": 7}}, "structure": {"cell": {"a": 8.546, "b": 4.159, "c": 16.811}, "sites": [["Sr", "4c", 0.2376, 0.25, 0.0341], ["La", "4c", 0.4106, 0.25, 0.787], ["Cu", "4c", 0.3758, 0.25, 0.3635], ["Se", "4c", 0.1136, 0.25, 0.4218], ["Se", "4c", 0.3166, 0.25, 0.2203], ["Se", "4c", 0.4892, 0.25, 0.607]], "relaxed_in": "r²SCAN+rVV10", "starting_structure": "a calculated one from the Materials Project"}, "ground_state": {"method": "r²SCAN+rVV10", "program": "our DFT code", "energy_above_hull_meV_per_atom": 12, "magnetic_order": "none"}, "notes_on_the_results": {"notes": ["Part of La 5d lies far down, among the s bands, which pull its lower mark down to −11.1 eV, and can pull its centre too, which comes out at −3.60 eV, so neither is given as a value.", "The remaining notes are on the crystal's structure and ground state.", "The crystal lies 12 meV per atom above another structure of this formula, one built by analogy with a form of SrLaCuS₃, in space group Pnma too but with its atoms arranged differently."]}, "run_times": {"this_property": ["Our DFT code, r²SCAN+rVV10 single point with density of states, 2 runs (24 atoms, 84 k-points, 364-point k-mesh for the density of states): 63 s to 3.0 min each on 16 vCPUs.", "Of these, the runs added for the analysis of the shells (methods run: r²SCAN+rVV10) used 47 vCPU-minutes.", "Of these, the runs added for the analysis of the band edges (methods run: r²SCAN+rVV10) used 17 vCPU-minutes.", "A calculation may also rest on runs that weren't added for it."]}}